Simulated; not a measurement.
{"formula": "CdZnSe2", "space_group": "R3m", "property": "Bader charges", "method": {"name": "r²SCAN+rVV10, with Bader's analysis of the density", "program": "our DFT code", "known_error": "In our tests on over 100 crystals, our DFT code's and VASP's mean charges of an element differed by 0.01 e in the median, and by about 0.3 e at most, in perchlorates, where our DFT code's match a calculation with all the electrons."}, "notes": ["A Bader charge is not an oxidation state: in a salt it's usually smaller, and in an alloy it also counts how the atoms share the space.", "Our own script averages the atoms' charges, and gives any maximum of the density on a bond between two like atoms of a non-metal or metalloid to those atoms.", "The remaining notes are on the crystal's structure and ground state.", "The gap in r²SCAN+rVV10 is typically 20 to 30% too narrow, by our tests."], "structure": {"cell": {"a": 4.135, "c": 20.51}, "sites": [["Cd", "3a", 0, 0, 0], ["Zn", "3a", 0, 0, 0.4974], ["Se", "3a", 0, 0, 0.1282], ["Se", "3a", 0, 0, 0.6161]], "relaxed_in": "r²SCAN+rVV10", "starting_structure": "a calculated one from the Materials Project"}, "values": {"mean_charges_e": {"Cd": 0.79, "Zn": 0.84, "Se": -0.82}, "mean_basin_volumes_Å3": {"Cd": 21.3, "Zn": 15.2, "Se": 32.3}}, "ground_state": {"method": "r²SCAN+rVV10", "program": "our DFT code", "energy_above_hull_meV_per_atom": 27, "magnetic_order": "none"}, "notes_on_the_results": {"notes": ["The remaining notes are on the crystal's structure and ground state.", "Another structure of this formula, one built by analogy in space group I-42d, lies 23 meV per atom below the crystal."]}, "run_times": {"this_property": ["Our DFT code, r²SCAN+rVV10 single point with Bader charges (4 atoms, 392 k-points): 11 s on 4 vCPUs (AMD EPYC)."]}}